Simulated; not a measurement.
{"formula": "Hf2FeGe", "space_group": "P2_1/m", "property": "altermagnetism and spin splitting", "method": {"name": "r²SCAN", "program": "dft", "known_error": "Its classing of a given order agreed with a second analysis for all 137 antiferromagnets in our tests, so it is as sure as the calculated order and structure."}, "notes": ["The values leave out spin–orbit coupling.", "The remaining notes are on the crystal's structure and ground state.", "r²SCAN puts the magnetic metals Cr, Fe and Co too low in energy beside many of their compounds, so one that has been made can seem unstable, most of all where that element is among its competing phases.", "r²SCAN can give a metal moments that are too large, or that the real one lacks, and can choose the wrong order."], "structure": {"cell": {"a": 5.396, "b": 3.968, "c": 7.225, "beta": 115.18}, "sites": [["Hf", "2e", 0.2012, 0.25, 0.4127], ["Hf", "2e", 0.7403, 0.25, 0.9375], ["Fe", "2e", 0.1262, 0.25, 0.7867], ["Ge", "2e", 0.6321, 0.25, 0.2876]], "relaxed_in": "r²SCAN", "starting_structure": "a guess, made by putting other elements into a structure that a learned potential had relaxed, and scaling its cell"}, "values": {"is_altermagnet": false, "largest_spin_moment_within_a_sphere_μB": 2.05}, "ground_state": {"method": "r²SCAN", "program": "dft", "energy_above_hull_meV_per_atom": 140, "magnetic_order": "antiferromagnetic"}, "notes_on_the_results": {"notes": ["In the calculated order, spins are parallel out to 3.97 Å, and opposed in all of the Fe–Fe pairs at 4.26 Å and in all at 4.34 Å. The real crystal's pattern can be another.", "It isn't an altermagnet, since an inversion takes one spin's atoms to the other's, which makes the two spins' bands the same at every k-point. None of the orders that were searched is one."]}}